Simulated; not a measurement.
{"formula": "MgTaTeO6", "space_group": "P-31c", "property": "plasma frequency and Fermi velocity", "method": {"name": "r²SCAN", "program": "The DFT code and BoltzTraP2 26.3.1", "known_error": "In our tests on 28 metals, its plasma frequencies missed the measured ones by 13% in the median and were mostly too high, most of all in the magnets Fe and FeSn, at 1.7 and 2.6 times the measured."}, "notes": ["BoltzTraP2 interpolated the bands from 315 irreducible k-points. The sums over the Fermi surface are at 300 K, without spin–orbit coupling. The plasma frequency is Drude's, unscreened. All electrons are taken to have one mean free path λ, which isn't calculated. Correlations that make electrons heavier are left out.", "These are the figures of the magnetic order that is given, and can change much with that order.", "The remaining notes are on the crystal's structure and ground state.", "Without a U, r²SCAN can turn an insulating oxide or halide with moments into a metal.", "r²SCAN can give a metal moments that are too large, or that the real one lacks, and can choose the wrong order."], "caution": "Some of these results are doubtful; see the notes after them.", "structure": {"cell": {"a": 5.275, "c": 8.984}, "sites": [["Mg", "2b", 0, 0, 0], ["Ta", "2c", "1/3", "2/3", 0.25], ["Te", "2d", "2/3", "1/3", 0.25], ["O", "12i", 0.0063, 0.3514, 0.1322]], "relaxed_in": "r²SCAN", "starting_structure": "a calculated one from the Alexandria database"}, "values": {"plasma_frequency_eV": 0.33, "rms_fermi_velocity_1e5_m_per_s": 1.1, "resistivity_times_mean_free_path_1e-16_ohm_m2": 585, "lowest_plasma_frequency_eV": 0.1, "highest_plasma_frequency_eV": 0.4, "resistivity_times_mean_free_path_along_best_axis_1e-16_ohm_m2": 405, "resistivity_times_mean_free_path_along_worst_axis_1e-16_ohm_m2": null, "spin_polarisation_of_current_percent": -59}, "ground_state": {"method": "r²SCAN", "program": "dft", "energy_above_hull_meV_per_atom": 220, "magnetic_order": "ferromagnetic", "kind_of_order_is_decided_in_this_method": false}, "notes_on_the_results": {"notes": ["The plasma frequency is 0.40 eV in the ab plane and 0.10 along c, with a root mean square of 0.33.", "The resistivity times λ is 405 × 10⁻¹⁶ Ω m² in the ab plane and 5200 along c, with a harmonic mean of 585. A product of over 999 isn't given as a value, since it is only rough, and the k-mesh's noise can make it far too low.", "The mean plasma frequency is 0.15 eV for the majority spin and 0.30 eV for the minority spin, which add in squares. In these sums the two spins have 0.03 and 0.02 states per eV and atom, with root-mean-square velocities of 0.64 and 1.56 × 10⁵ m/s. With one relaxation time, the current's spin polarisation is 59%, in favour of the minority spin.", "A plasma frequency under 0.2 eV may be mostly the k-mesh's noise.", "In this method it has few carriers, whose number rests on a slight overlap of the bands, so these figures are only rough.", "The remaining notes are on the crystal's structure and ground state.", "The magnetic order is undecided, since a rougher run with opposed spins, which are slight within the atomic spheres, ended near or below parallel spins and wasn't followed up.", "By the formula's charges, its Te has a partly filled s shell, so in the real crystal those ions may split into two valences, and have no moments. In our tests the lowest forms of BaBiO₃, SrBiO₃ and BiO₂ had two Bi sites and no moments."]}, "run_times": {"this_property": ["r²SCAN single point with band energies, 5 runs (18 atoms, 600 k-points, spin-polarised): from 19 s (bands at 50 k-points) to 67 s (bands at 320 k-points) on 16 vCPUs, summing to 3.5 min.", "BoltzTraP2, band interpolation and Boltzmann transport, 3 runs (18 atoms, 4 bands): from 2 s (50 irreducible k-points) to 2 s (315 irreducible k-points) on 4 vCPUs (AMD EPYC), summing to 6 s.", "Together these used 56 vCPU-minutes."]}}